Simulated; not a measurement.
{"step": "TaNI2* → TaI2* + N*", "face": "ε-TaN(10-11)", "about": "Part of a network of reactions for the thermal atomic layer deposition of TaN on itself. The slab was cut from the crystal at rev-vdW-DF2's lattice (a = 5.210, c = 2.913 Å), and is 9.2 Å thick, with its lowest 58% of atoms held and N outermost. In rev-vdW-DF2 it had the lowest surface energy of 12 endings with the film's own formula, of 4 low-index faces that aren't polar, each in its smallest cell. In rev-vdW-DF2's tests of this slab with Cl, CO and an adatom, a finer k-mesh than the energies' moved an energy of adsorption by up to 0.02 eV (0.7%), a wider cell (where the site was the same) by 0.006 eV (0.3%), and more held layers by 0.03 eV (1.1%), where the percentages are of those energies' mean size. Vibrations are taken on a rigid slab, so by the reduced mass the stretch of a bond to one of its N, other than H's, can be a quarter or more too low. The film is taken to be this form of the crystal, though it may grow in another, or be amorphous.", "method": "Plane-wave PAW DFT in our DFT code. rev-vdW-DF2 made the structures and vibrations, from starts that learned potentials proposed, and r²SCAN+rVV10, optB88-vdW and RPBE are single points on those structures. optB88-vdW is close kin to rev-vdW-DF2, so their agreement shows little, and RPBE has no dispersion, so it binds large fragments too weakly. A star marks what is adsorbed. Each fragment is alone in its cell on a clean face, where a film that grows is crowded and rough. Energies are electronic, with no zero-point energy unless they say so. The slab is Ta48N48, with its lowest 56 atoms held, in a cell of 1.12 nm² by 25 Å, with a dipole correction. Its k-mesh is 2×2 shifted for structures and 3×3 shifted for energies, which are extrapolated from a Gaussian smearing of 0.2 eV. Each energy had a search for lower electronic states. rev-vdW-DF2's also tested for a magnet, and the other methods have spin only where it found one. Wavenumbers are with the slab held still, so by the reduced mass the stretch of a bond to one of its atoms is too low, by up to about half where that atom is much the lighter. Reactants and products are each at their lowest found, and apart, from runs that aren't among those timed here. Atoms count as bonded within 1.22 times the sum of their covalent radii plus 0.1 Å, and hollows of different stacking aren't told apart.", "search": "The learned potential PET-MAD began 18 scans and 40 guesses with the bonds half made, and refined the lowest, which it also tried at 24 other places. Another learned potential climbed from 32 copies of the lowest tops. DFT tried 2 of the lowest paths, and a lower one may exist. Moves between sites and conformers are taken to be faster than the step. One calculator jumped between all these structures, which is the likely cause of any warning on its trajectory's energy.", "known_errors": ["Against 15 barriers of small molecules on Ru, Rh, Ir and NiAl, derived from measurements (three are those of functionals that match molecular beams, one of them RPBE), the mean absolute error was 0.41 eV (46% of the mean size) in rev-vdW-DF2, 0.50 (55%) in r²SCAN+rVV10, 0.35 (39%) in optB88-vdW and 0.16 (18%) in RPBE. On average rev-vdW-DF2 put the 7 from the gas 0.56 eV (77%) too low, the 5 splittings on the surface 0.29 eV (31%) too low and the 3 recombinations 0.28 eV (22%) too high. In rev-vdW-DF2, 29 differences between them of over 0.2 eV (0.87 on average) were 58% off, and 86% had the right sign. So rev-vdW-DF2 missed our pass mark (0.2 eV and 25%, with differences under 50% off and 85% right in sign). RPBE met it. Trends between faces are barely tested. No measured case had a halogen, a precursor or a large ligand, or was on Mo or a silicide.", "In all 26 whole reactions that were checked against tabulated enthalpies (of metal halides, carbonyls and RuO₄), all four methods put the way from the gaseous precursor to the film too far uphill, by a mean 1.6 to 1.9 eV a molecule (47% to 57% of the mean size). Their spread doesn't show this error, and how it's shared among the steps is unknown.", "A random 162 steps were searched again on PET-MAD alone, about three times as hard and from another seed. In rev-vdW-DF2 its top was over 0.1 eV lower (about 14% of a typical barrier) in 24, and that much higher in 11. Only 10 of the lower ones were converged saddles that lead to the products, and those were at most 0.5 eV lower.", "As a test of the program alone, VASP made r²SCAN+rVV10 single points on the same structures for 1099 steps of smaller fragments without spin. Its barriers differed from our DFT code's by a mean 0.004 eV (0.6% of their mean size), and by at most 0.03."], "outcome": "The top is a saddle that was converged on DFT's forces, with a negative curvature along its mode. DFT relaxations from its two sides gave the structures before and after it. Those could stop at 0.05 eV/Å, so either may be a shelf and no true minimum.", "top_above_the_reactants_eV": {"rev-vdW-DF2": 1.42, "r²SCAN+rVV10": 1.65, "optB88-vdW": 1.5, "RPBE": 1.68, "range": "0.26 eV, 17% of their mean size (0.23 eV without RPBE)"}, "reaction_energy_eV": {"rev-vdW-DF2": 0.96, "r²SCAN+rVV10": 1.15, "optB88-vdW": 1.06, "RPBE": 1.18, "range": "0.22 eV, 20% of their mean size (0.19 eV without RPBE)", "signs": "agree"}, "rates": {"about": "By transition-state theory, at kT/h over the highest in free energy of the top and the two sides, with no tunnelling, diffusion or count of equivalent paths. Where two fragments meet, a constant is per site, and is to be multiplied by both coverages. The adsorbate's atoms vibrate harmonically on a rigid slab, with imaginary modes and those under 50 cm⁻¹ raised to that, which understates the entropy of what is loosely bound.", "°C": [200, 300, 400], "forward": {"rev-vdW-DF2_zero_point_change_to_the_top_eV": -0.03, "rev-vdW-DF2_prefactor_over_the_top_at_300_°C_per_s": "5.1e+12", "log10_rate_constant_per_s": {"rev-vdW-DF2": [-2.2, 0.4, 2.3], "r²SCAN+rVV10": [-4.6, -1.5, 0.6], "optB88-vdW": [-3.0, -0.2, 1.7], "RPBE": [-4.9, -1.8, 0.4], "range": [2.7, 2.2, 1.9], "range_without_RPBE": [2.4, 1.9, 1.7]}}, "backward": {"rev-vdW-DF2_zero_point_change_to_the_top_eV": -0.01, "rev-vdW-DF2_prefactor_over_the_top_at_300_°C_per_s": "5.0e+12", "log10_rate_constant_per_s": {"rev-vdW-DF2": [7.9, 8.7, 9.3], "r²SCAN+rVV10": [7.5, 8.4, 9.1], "optB88-vdW": [8.1, 8.9, 9.5], "RPBE": [7.5, 8.4, 9.1], "range": [0.6, 0.5, 0.4], "range_without_RPBE": [0.6, 0.5, 0.4]}}}, "in_rev-vdW-DF2": {"apart": {"TaNI2*": "Ta to 1 N and 4 Ta; I to 1 Ta; N to 2 Ta", "TaI2*": "Ta to 2 N and 4 Ta; I to 1 Ta; I to 2 Ta", "N*": "N to 3 Ta"}, "along_the_path": {"before": {"eV_against_the_top_on_the_structures_mesh": -1.25, "parting_Ta1–N4_Å": 1.96, "bonded": "Ta to 2 N and 4 Ta; I to 2 Ta; I to 1 Ta; N to 2 Ta"}, "top": {"eV_against_the_top_on_the_structures_mesh": 0.0, "parting_Ta1–N4_Å": 3.39, "bonded": "Ta to 2 N and 4 Ta; I to 3 Ta; I to 1 Ta; N to 3 Ta"}, "after": {"eV_against_the_top_on_the_structures_mesh": -0.06, "parting_Ta1–N4_Å": 3.75, "bonded": "Ta to 2 N and 4 Ta; I to 3 Ta; I to 1 Ta; N to 3 Ta"}}, "at_the_top": {"bonds_to_the_slab_Å": {"Ta1–N(s)": [2.03, 2.03], "Ta1–Ta(s)": [2.82, 2.91, 3.03, 3.42], "I2–Ta(s)": [3.0, 3.24, 3.44], "I3–Ta(s)": [3.19], "N4–Ta(s)": [1.96, 2.23, 2.31]}, "own_bonds_Å": {"Ta1–I2": 2.79, "Ta1–I3": 2.74}, "bader_charge_e": -0.98, "bader_charges_e": {"Ta1": 1.38, "I2": -0.46, "I3": -0.49, "N4": -1.41}, "work_function_eV": {"clean": 4.28, "with_it": 4.21}, "d_band_centre_of_the_bonded_atoms_when_clean_eV": 0.95, "largest_move_of_a_slab_atom_Å": 0.23, "wavenumbers_cm-1": "84i 31 42 51 66 87 115 161 168 194 403 612", "structure_Å": "Ta1 0.00 0.00 0.98; I2 2.02 -1.78 1.71; I3 0.45 2.34 2.34; N4 -3.17 1.04 0.40; Ta(s) -1.87 0.27 -1.23; Ta(s) 0.17 -2.39 -0.88; Ta(s) 0.18 2.93 -0.78; N(s) 0.21 0.86 -0.85; Ta(s) 2.38 0.22 -0.51; N(s) -1.31 -1.34 0.21; Ta(s) 3.69 -2.37 -1.24; Ta(s) -5.05 0.30 -0.72; Ta(s) -3.09 2.80 -0.47"}}, "run_times": ["a search for a fragment's poses with the learned potential PET-MAD (100 atoms): 473 s on 16 vCPUs (Intel Xeon).", "a search for a step's saddles with the learned potential PET-MAD (100 atoms): 1,326 s on 16 vCPUs (AMD EPYC).", "rev-vdW-DF2 search for a saddle and its ends in our DFT code, with the learned potential PET-MAD choosing the steps, 2 runs (100 atoms): 944 to 1,492 s each on 16 vCPUs (AMD EPYC, Intel Xeon).", "rev-vdW-DF2 relaxation of a slab in our DFT code (96 atoms): 72 s on 16 vCPUs (AMD EPYC).", "rev-vdW-DF2 single point on a slab in our DFT code, with a search for lower electronic states, 3 runs (96 to 100 atoms): 51 to 1,028 s each on 16 vCPUs (AMD EPYC, Intel Xeon).", "r²SCAN+rVV10 single point on a slab in our DFT code, with a search for lower electronic states, 2 runs (96 to 100 atoms): 286 to 514 s each on 16 vCPUs (AMD EPYC, Intel Xeon).", "optB88-vdW single point on a slab in our DFT code, with a search for lower electronic states, 2 runs (96 to 100 atoms): 78 to 140 s each on 16 vCPUs (AMD EPYC, Intel Xeon).", "RPBE single point on a slab in our DFT code, with a search for lower electronic states, 2 runs (96 to 100 atoms): 102 to 153 s each on 16 vCPUs (AMD EPYC, Intel Xeon).", "searches for saddles and their ends with a learned potential, and not DFT (100 atoms): 25 s on one shared H100.", "rev-vdW-DF2 force constants of an adsorbate by finite differences in our DFT code (100 atoms): 578 s on 16 vCPUs (AMD EPYC)."]}